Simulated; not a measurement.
{"formula": "PdAgZn2", "space_group": "P4/mmm", "property": "Bader charges", "method": {"name": "r²SCAN, with Bader's analysis of the density", "program": "our DFT code", "known_error": "In our tests on over 100 crystals, our DFT code's and VASP's mean charges of an element differed by 0.01 e in the median, and by about 0.3 e at most, in perchlorates, where our DFT code's match a calculation with all the electrons."}, "notes": ["A Bader charge is not an oxidation state: in a salt it's usually smaller, and in an alloy it also counts how the atoms share the space.", "Our own script averages the atoms' charges, and gives any maximum of the density on a bond between two like atoms of a non-metal or metalloid to those atoms.", "Electrons between the atoms, as in an electride, count as an atom's unless the density has a maximum there."], "structure": {"cell": {"a": 3.067, "c": 6.27}, "sites": [["Pd", "1a", 0, 0, 0], ["Ag", "1b", 0, 0, 0.5], ["Zn", "2h", 0.5, 0.5, 0.2341]], "relaxed_in": "r²SCAN", "starting_structure": "a calculated one from the Alexandria database"}, "values": {"mean_charges_e": {"Pd": -0.54, "Ag": -0.26, "Zn": 0.4}, "mean_basin_volumes_Å3": {"Pd": 17.1, "Ag": 17.7, "Zn": 12.1}}, "ground_state": {"method": "r²SCAN", "program": "our DFT code", "energy_above_hull_meV_per_atom": 33, "magnetic_order": "none"}, "run_times": {"this_property": ["Our DFT code, r²SCAN single point with Bader charges (4 atoms, 3,584 k-points): 23 s on 4 vCPUs (AMD EPYC)."]}}